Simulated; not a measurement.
{"formula": "CaBiRuO6", "space_group": "P-31c", "property": "surface energy and band edges", "of": {"face": "(1 0 -1 2)", "termination": "O, with O at 0.09 Å, O at 0.23 Å, O at 0.40 Å, BiRu at 0.69 Å and O at 0.93 Å beneath it as cut"}, "method": {"name": "r²SCAN on a slab, with HSE06 for the band edges that are marked so", "program": "dft"}, "notes": ["The cut breaks 5.5 Ca–O (2.39 Å), 2.7 Bi–O (2.13 Å) and 2.7 Ru–O (1.94 Å) bonds per nm², for the two new faces together.", "The slab is bare and stoichiometric. A learned potential (PET-OMat) chose its cut and starting positions, from which r²SCAN relaxed it, with its middle held.", "The values leave out spin–orbit coupling.", "The remaining notes are on the crystal's structure and ground state.", "The magnetic orders were compared without spin–orbit coupling, which is strong on Ru, and can change which is lowest.", "r²SCAN can choose the wrong magnetic order, or give one to a crystal that really has none."], "caution": "Some of these results are doubtful; see the notes after them.", "values": {"surface_energy_J_per_m2": null, "ionisation_energy_eV": null, "electron_affinity_eV": null}, "structure": {"cell": {"a": 5.375, "c": 9.853}, "sites": [["Ca", "2b", 0, 0, 0], ["Bi", "2c", "1/3", "2/3", 0.25], ["Ru", "2d", "2/3", "1/3", 0.25], ["O", "12i", 0.0256, 0.3763, 0.6392]], "relaxed_in": "r²SCAN", "starting_structure": "a calculated one from the Alexandria database", "slab": {"atoms": 108, "thickness_A": 20.3, "surface_cell": {"a": 5.38, "b": 13.55, "gamma": 90.0}}}, "ground_state": {"method": "r²SCAN", "program": "dft", "energy_above_hull_meV_per_atom": 30, "magnetic_order": "antiferromagnetic"}, "notes_on_the_results": {"notes": ["The slab, or the cell that it's set against, may not have kept the crystal's state of spins and orbitals, since the slab has under a quarter of that cell's gap. So its figures are unreliable, and none is given as a value.", "The remaining notes are on the crystal's structure and ground state.", "A non-collinear magnetic order, of which none was calculated, is likely to be lower.", "Without a U, the gap in r²SCAN of a compound with moments on an open d shell can be several times too narrow."], "on_the_method": {"known_error": "None applies, since it gives no value."}}, "run_times": {"this_property": ["The learned potential PET-OMat, first guess at the structure, which DFT may not use (36 atoms): 7 s on 4 vCPUs (AMD EPYC).", "The learned potential PET-OMat, screening and relaxations of candidate slabs, 4 runs: from 95 s (at most 96 atoms, 1 face) to 17 min (at most 200 atoms, 10 faces) on 16 vCPUs (AMD EPYC), summing to 24 min.", "r²SCAN relaxation in a fixed cell, 7 runs (spin-polarised, cell with vacuum): from 6.1 min (72 atoms, 15 k-points, 8 steps) to 19 min (180 atoms, 6 k-points, 7 steps) on 16 vCPUs (Intel Xeon), summing to 84 min.", "r²SCAN single point, 14 runs (spin-polarised): from 32 s (36 atoms, 96 k-points) to 32 min (108 atoms, 44 k-points, cell with vacuum) on 16 vCPUs, summing to 93 min.", "r²SCAN single point (108 atoms, 66 k-points, spin-polarised, cell with vacuum): 19 min on 32 vCPUs (Intel Xeon).", "r²SCAN single point with band energies, 5 runs (spin-polarised): from 30 s (36 atoms, 16 k-points, bands at 1 k-point) to 37 min (108 atoms, 44 k-points, bands at 22 k-points, cell with vacuum) on 16 vCPUs, summing to 76 min.", "HSE06 single point with band energies (36 atoms, 16 k-points, bands at 3 k-points, spin-polarised): 2.2 min on 16 vCPUs (Intel Xeon).", "HSE06 single point, 2 runs (spin-polarised, cell with vacuum): 9.3 min (72 atoms, 6 k-points) and 20 min (108 atoms, 4 k-points) on 16 vCPUs (Intel Xeon).", "HSE06 single point (72 atoms, 8 k-points, spin-polarised, cell with vacuum): 15 min on 32 vCPUs (Intel Xeon).", "Together these used 100 vCPU-hours.", "These runs were for 4 cuts of its faces together."]}}